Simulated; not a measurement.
{"formula": "SnTe", "space_group": "Fm-3m", "property": "shifts of the vibrations at Γ with pressure", "method": {"name": "harmonic modes at Γ, from force constants by displacements in r²SCAN+rVV10, in cells with 2% less and more volume, with the shape and atoms relaxed", "program": "The DFT code, with our own scripts for the modes and their slopes", "known_error": "In our only test on a metal, Sb, the slope was nearly twice the measured one, while in 14 insulators without moments, half of 62 measured slopes, all under 10 cm⁻¹ per GPa, were met within 0.4."}, "notes": ["A line whose frequency is imaginary or zero is given no shift.", "A negative frequency is an imaginary one.", "The k-points can move a metal's low modes far: in our tests a denser mesh raised one by half in one metal, and made a large imaginary one real in another.", "The values leave out spin–orbit coupling.", "The remaining notes are on the crystal's structure and ground state.", "The ground state's two gaps alone don't show whether spin–orbit coupling has inverted the bands."], "caution": "Some of these results are doubtful; see the notes after them.", "values": {"highest_mode_slope_cm-1_per_GPa": null, "highest_mode_gruneisen_parameter": null, "least_gruneisen_parameter_of_modes_from_50_cm-1": null, "modes": [{"frequency_cm-1": -32, "symmetry": "T1u", "allowed_in": "infrared", "gruneisen_parameter": null, "slope_cm-1_per_GPa": null, "kinetic_energy_and_motion": "Sn 52%, Te 48%"}], "bulk_modulus_GPa": 47}, "measured": ["Measured: bulk modulus 43.5 GPa (cubic, 300 K).", "Measured: bulk modulus 44.7 GPa (cubic, single crystal, 150 K, from single-crystal elastic constants)."], "structure": {"cell": {"a": 6.33}, "sites": [["Sn", "4a", 0, 0, 0], ["Te", "4b", 0.5, 0.5, 0.5]], "relaxed_in": "r²SCAN+rVV10", "starting_structure": "a measured one from the Crystallography Open Database"}, "ground_state": {"method": "r²SCAN+rVV10", "program": "dft", "energy_above_hull_meV_per_atom": 0, "magnetic_order": "none"}, "notes_on_the_results": {"notes": ["If it's really a metal, free electrons largely hide the infrared lines.", "An imaginary frequency means that in r²SCAN+rVV10 the crystal would distort along that vibration. Moving the atoms along the vibration at 32i cm⁻¹ would lower the space group to I4mm, R3m or Imm2, or further, depending on how its components are combined.", "No shift counts as a value, since the structure is unstable as calculated.", "Its harmonic spectrum, by frozen waves, isn't settled, since in the runs for the forces the crystal didn't keep the energy or the gap with which it relaxed. So its stability isn't known, and the same may have spoilt the numbers here.", "The remaining notes are on the crystal's structure and ground state.", "The ground state's bands, in r²SCAN+rVV10, touch or overlap only slightly, and that functional can close a real gap."]}, "run_times": {"this_property": ["r²SCAN+rVV10 relaxation in a fixed cell, 3 runs (2 atoms, 9×9×9 k-mesh, 1 step): 4 to 5 s each on 4 vCPUs (Intel Xeon), summing to 14 s.", "r²SCAN+rVV10 finite-difference Γ-point phonons with their ground state, 3 runs (2 atoms, 15×15×15 k-mesh): 10 to 11 s each on 16 vCPUs, summing to 32 s.", "Together these used 9.5 vCPU-minutes."]}}